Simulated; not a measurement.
{"property": "capture of carriers at a defect's level", "host": "wurtzite AlN", "formula": "AlN", "space_group": "P6_3mc", "defect": "Au on a site of Al", "symbol": "Au_Al", "level": "(0/-1)", "series": ["Capture at the levels of Au_Al in wurtzite AlN", "Capture at the (0/-1) level of Au_Al in wurtzite AlN, alone and with a neighbouring defect", "Capture at the (0/-1) level of defects on a site of Al in wurtzite AlN", "Capture at the (0/-1) level of Au on a cation's site, in several hosts"], "method": "Every value is calculated by DFT, and not measured, in our plane-wave PAW DFT code. Each is under its method's name: the screened hybrid HSE06; DD-r²SCAN, which is r²SCAN with a share of 1/ε∞ = 0.236 of unscreened exact exchange; the middle-range hybrid HISS; or plain r²SCAN, whose gap is too narrow. The cell has 160 sites, on r²SCAN's lattice, with one mean-value k-point and smooth cutoffs centred on 480 eV (HSE06 and HISS) and 510 eV (DD-r²SCAN and r²SCAN). Each charge's start came from a search of many sites, shapes and spins in r²SCAN and HSE06. HSE06 relaxed those starts. To find two states that a downhill path joins, one charge's structure is then given the other charge and relaxed. Each method relaxed both states at those spins, and followed each along the line through the minima, with closed shells kept unpolarised. Lower electronic states were searched for at both minima's structures, and not at the other points. The points take a looser SCF tolerance than the default, which moved a test's energy by under 0.2 meV. Where the carrier leaves its orbital on the defect, the difference of the two curves is extended as a straight line. Levels have Kumagai and Oba's correction (Phys. Rev. B 89, 195205), and count from that method's own band edges. The ions beyond the cell are added, as a second vibration that a point charge displaces, to the relaxation energies, Huang–Rhys factors, light, barriers and cross-sections. Cross-sections follow Alkauskas, Yan and Van de Walle (Phys. Rev. B 90, 075202), on each method's anharmonic curves. All take HSE06's electron–phonon coupling with the bands within 26 meV of the edge, uncorrected for the cell's charge, and a point charge's Sommerfeld factor at HSE06's harmonic mean mass. That analysis is by our own code. There is no spin–orbit coupling, dispersion term, vibrational entropy or narrowing of the gap by vibrations.", "lab_check": {"result": "This kind missed most of the marks that were set before it was compared with measurements. Only its levels passed. The figures are HSE06's, mostly for Si, Ge and GaN, and no gate oxide or silicon nitride was checked.", "levels": "Passed in HSE06 and DD-r²SCAN, and missed in the other two. 55 of 57 were found, and missed by 0.13 eV on average (10% of the gap), and by up to 0.67. DD-r²SCAN's missed by 0.13, HISS's by 0.18 and r²SCAN's by 0.28. Differences within a host missed by 0.14 eV, which is 90% of their mean size, though those over 0.2 eV had the right sign in 93% of pairs. The only three in oxides (Ga₂O₃ and ZnO) were all about 0.4 eV too shallow (34 to 71% of their depth). HSE06's gaps of GaN and AlN are 8% too narrow, and the other hybrids' 5 to 16% too wide. Oxides' gaps may be further off.", "relaxation_energies": "Missed. 20 were too large by 0.17 eV on average (53% of the measured mean), as an offset and not a factor, and the other hybrids' were larger still. In GaN about 0.07 eV of that comes from how the measured ones are defined. Changes within a host were good to 28%, and those over 0.1 eV had the right sign in 96% of pairs. Ten phonon energies were 37% too low, largely as they leave out the ions beyond the cell.", "light": "Missed. All 16 energies were too low, by 0.45 eV on average (17%; DD-r²SCAN's missed by 12% and HISS's by 11%) and by up to 1.3 in ZnO, though changes over 0.2 eV within a host all had the right sign. Ten widths in GaN were within 11% on average, but their order was unreliable.", "cross_sections": "Missed badly. 30 of 44 got a value. The 16 that release under three times their relaxation energy were off by a median factor of 10, and by up to 10⁵. The other 14 were off by a median factor of about 6,000, and by up to 10¹⁰ or more, nearly all too low, as were all 7 at attractive centres.", "barriers": "Missed. The cross-sections' own had a value for only 11, which missed by 0.02 eV on average, or as much as their size. Of the 16 classical barriers on the curves, 8 were under 0.1 eV, and the rest were 0.12 to 2.3 eV. So a high barrier or a small cross-section here doesn't show that the real capture is slow."}, "known_error": "A random sample, of 69 levels of 25 defects, was repeated in HSE06 in a cell about twice as large, at one k-point. In gaps over 2 eV the levels moved by 0.3% of the gap on average, the relaxation energies by 1.5% of their mean and the barriers by 5% of theirs. In narrower gaps those were 1.3%, 7% and 27%, the last mostly in a few cases. Cross-sections typically moved under twofold, but at worst by over 10⁵ (in Ge). By the later, fuller set of those repeats, about one in nine distances between the minima, and one in seven Huang–Rhys factors, moved by 10% or more. Searching 26 crossings in all coordinates changed their barriers by about 20% of their mean, and lowered 5 by over 0.1 eV. In a small cell, VASP's HSE06 repeated 172 sums of the two relaxation energies to 0.3% of their mean in the wider gaps, and to 0.5% in the narrower. In one more it ended in another electronic state, and was 55% higher. A barrier that rests on an extended curve is rough. Searching 47 defects again, with three times the random moves, found a state that was over 0.1 eV lower at 5 of their 154 stable charges (3%), all in oxides.", "definitions": "Q is the mass-weighted distance along the straight line from the higher charge's minimum (x = 0) to the lower's (x = 1). A charge's relaxation energy is its energy at the other's structure above its own minimum. Its phonon energy is from the cell's curvature along Q about that minimum, and its Huang–Rhys factor counts the phonons in its relaxation. A barrier on the curves is the least classical energy at which the two states meet, with the carrier at its band's edge. Tunnelling or a crossing off the line can make a real activation energy far lower, and a repulsive centre's field adds to it. Marcus's is (released − λ)²/4λ, for the mean relaxation energy λ, where the two are within twofold. A capture is inverted if it releases more than the final charge's relaxation energy. Light's energies are vertical ones, between the level and that band's edge. They're given where they lie in the gap and both charges keep the carrier on the defect, and don't show that it glows. A width is at half height, for a Gaussian. It takes one vibration along the line for all those in the cell, and so is narrower than they would give wherever soft and stiff ones both take part. A cross-section is for direct capture by many phonons alone, into one final structure, and is the coefficient over √(3kT/m), with the density-of-states mass. It leaves out capture through excited or hydrogen-like states, other vibrations, Auger capture and light, so a real one can be far larger. The carrier is taken to be in its band, though many oxides trap holes by themselves. A host's atom between the sites, with an empty site beside it, has sometimes just swung aside by about 1 Å, with its bonds whole. A small v is a vacancy.", "band_gap_eV": {"HSE06": 5.59, "DD-r²SCAN": 6.65, "HISS": 6.62, "r²SCAN": 4.91}, "level_above_valence_band_eV": {"HSE06": 1.99, "DD-r²SCAN": 2.48, "HISS": 2.36, "r²SCAN": 1.58}, "distance_between_the_minima_u½Å": {"HSE06": 1.87, "DD-r²SCAN": 2.0, "HISS": 2.02, "r²SCAN": 1.78}, "longest_move_of_an_atom_Å": {"HSE06": 0.11, "DD-r²SCAN": 0.12, "HISS": 0.13, "r²SCAN": 0.11}, "part_of_each_relaxation_energy_from_ions_beyond_the_cell_eV": 0.2, "states": [{"charge": 0, "net_spin_μB": 2, "structure_in_HSE06": "One Au lies on a 4-fold site of Al, with 4 N at 2.11 to 2.18 Å.", "relaxation_energy_eV": {"HSE06": 0.53, "DD-r²SCAN": 0.55, "HISS": 0.57, "r²SCAN": 0.5}, "phonon_energy_meV": {"HSE06": 28, "DD-r²SCAN": 27, "HISS": 28, "r²SCAN": 28}, "Huang_Rhys_factor": {"HSE06": 13.0, "DD-r²SCAN": 15.0, "HISS": 15.0, "r²SCAN": 12.0}}, {"charge": -1, "net_spin_μB": 1, "structure_in_HSE06": "One Au lies on a 4-fold site of Al, with 4 N at 2.15 to 2.21 Å.", "relaxation_energy_eV": {"HSE06": 0.56, "DD-r²SCAN": 0.58, "HISS": 0.6, "r²SCAN": 0.53}, "phonon_energy_meV": {"HSE06": 30, "DD-r²SCAN": 29, "HISS": 29, "r²SCAN": 30}, "Huang_Rhys_factor": {"HSE06": 14.0, "DD-r²SCAN": 15.0, "HISS": 16.0, "r²SCAN": 13.0}}], "electron_capture": {"reaction": "Au_Al(0) + e⁻ → Au_Al(-1)", "centre": "neutral", "energy_released_eV": {"HSE06": 3.61, "DD-r²SCAN": 4.16, "HISS": 4.26, "r²SCAN": 3.33}, "barrier_rests_on_an_extended_curve_in": "HSE06, DD-r²SCAN, HISS and r²SCAN", "barrier_on_the_curves_eV": {"HSE06": "over 2.5", "DD-r²SCAN": "over 2.5", "HISS": "over 2.5", "r²SCAN": "over 2.5"}, "Marcus's_barrier_eV": {"HSE06": "over 2.5", "DD-r²SCAN": "over 2.5", "HISS": "over 2.5", "r²SCAN": "over 2.5"}, "emitted_light_eV": {"HSE06": 3.05, "DD-r²SCAN": 3.58, "HISS": 3.65, "r²SCAN": 2.8}, "its_width_at_0_K_eV": {"HSE06": 0.43, "DD-r²SCAN": 0.43, "HISS": 0.43, "r²SCAN": 0.42}, "absorbed_light_that_frees_the_carrier_eV": {"HSE06": 4.14, "DD-r²SCAN": 4.72, "HISS": 4.83, "r²SCAN": 3.82}, "doubts_on_the_cross_section": "In HSE06 the capture releases over three times its relaxation energy, where one vibration gives far too little, and other routes usually take over.", "direct_multiphonon_cross_section_at_300_K_cm²": {"HSE06": "under 1e-24", "DD-r²SCAN": "under 1e-24", "HISS": "under 1e-24", "r²SCAN": "under 1e-24"}, "in_HSE06": {"coupling_eV_per_u½Å": 0.03, "coupling_taken_at": "Au_Al(-1)", "Sommerfeld_factor_at_300_K": 1.0}}, "hole_capture": {"reaction": "Au_Al(-1) + h⁺ → Au_Al(0)", "centre": "attractive", "energy_released_eV": {"HSE06": 1.99, "DD-r²SCAN": 2.48, "HISS": 2.36, "r²SCAN": 1.58}, "barrier_rests_on_an_extended_curve_in": "HSE06, DD-r²SCAN, HISS and r²SCAN", "Marcus's_barrier_eV": {"HSE06": 0.95, "DD-r²SCAN": 1.62, "HISS": 1.33, "r²SCAN": 0.56}, "emitted_light_eV": {"HSE06": 1.46, "DD-r²SCAN": 1.93, "HISS": 1.79, "r²SCAN": 1.08}, "its_width_at_0_K_eV": {"HSE06": 0.41, "DD-r²SCAN": 0.41, "HISS": 0.42, "r²SCAN": 0.41}, "absorbed_light_that_frees_the_carrier_eV": {"HSE06": 2.55, "DD-r²SCAN": 3.07, "HISS": 2.97, "r²SCAN": 2.11}, "doubts_on_the_cross_section": "In HSE06 the capture releases over three times its relaxation energy, where one vibration gives far too little, and other routes usually take over. The coupling along the line is very weak, as it is where symmetry forbids it, so other vibrations, or a band just past the edge, may carry the capture. An attractive centre often captures much faster through its hydrogen-like states.", "direct_multiphonon_cross_section_at_300_K_cm²": {"HSE06": "under 1e-24", "DD-r²SCAN": "under 1e-24", "HISS": "under 1e-24", "r²SCAN": 5.9e-24}, "in_HSE06": {"coupling_eV_per_u½Å": 0.0, "coupling_taken_at": "Au_Al(0)", "Sommerfeld_factor_at_300_K": 16.0}}, "agreement_between_methods": {"the_level_lies": {"in the gap's lower half": "HSE06, DD-r²SCAN, HISS and r²SCAN"}, "the_lower_barrier_on_the_curves_is": {"the hole's": "HSE06, DD-r²SCAN, HISS and r²SCAN"}, "the_electron's_capture_is": {"inverted": "HSE06, DD-r²SCAN, HISS and r²SCAN"}, "the_hole's_capture_is": {"inverted": "HSE06, DD-r²SCAN, HISS and r²SCAN"}, "range_of_λ_among_the_hybrids_as_percent_of_its_mean": 8}, "atoms_in_HSE06": {"orbital_that_takes_the_carrier": "By Löwdin's projections at x = 0.5 and one k-point, which can make like atoms differ, it has 33% on N4 (mostly p), 28% on Au1 (mostly d), 12% on N2 (mostly p) and 6% on N1 (mostly p), and 1% on the half of the atoms that is furthest from the defect.", "bonds_and_near_distances_that_change_most_Å_from_0_to_-1": ["N2–N4 3.48 → 3.62", "N3–N4 3.40 → 3.51", "N2–Au1 2.114 → 2.200", "N1–Au1 2.112 → 2.192", "N4–Al3 1.872 → 1.816", "Al4–N4 1.867 → 1.814", "N2–Al1 1.864 → 1.816", "Al2–N4 1.889 → 1.843"], "columns": "atom | place at x = 0, in Å from the defect's middle | move to x = 1, in Å | moments at x = 0 and 1, in μB | Bader charges likewise", "nearest_atoms": ["Au1 | 0.00 0.00 0.00 | -0.09 -0.05 0.05 | 0.64 0.40 | 0.54 0.37", "N1 | -0.14 2.02 -0.60 | 0.05 0.02 -0.01 | 0.12 0.06 | -2.12 -2.20", "N2 | 1.67 -1.15 -0.60 | 0.05 0.03 -0.01 | 0.17 0.05 | -2.08 -2.21", "N3 | -0.09 -0.07 2.17 | 0.00 0.00 0.03 | 0.32 0.25 | -1.98 -2.03", "Al1 | 3.05 -0.09 0.07 | -0.01 0.01 -0.01 | 0.02 0.00 | 2.48 2.49", "Al2 | -1.66 -0.98 -2.48 | -0.01 -0.01 0.04 | 0.02 0.01 | 2.48 2.48", "Al3 | -3.23 -0.05 0.07 | 0.01 -0.03 -0.01 | 0.02 0.00 | 2.48 2.49", "Al4 | -1.64 -2.81 0.07 | -0.02 0.02 -0.02 | 0.01 0.00 | 2.48 2.49"]}, "curves_in_HSE06": {"columns": "x | Q in u½Å | the cell's energy in eV above its own minimum, of Au_Al(0) | of Au_Al(-1). Brackets mark a point that the curve leaves out, as one charge's electrons are changing their state there or before it, and a dash one that wasn't obtained.", "points": ["-2.82 | -5.27 | 2.593 | –", "-2.06 | -3.84 | 1.395 | –", "-1.34 | -2.50 | 0.597 | (1.761)", "-0.65 | -1.21 | 0.140 | 0.937", "0.00 | 0.00 | 0.000 | 0.360", "0.25 | 0.47 | 0.021 | 0.204", "0.50 | 0.93 | 0.084 | 0.091", "0.75 | 1.40 | 0.188 | 0.023", "1.00 | 1.87 | 0.330 | 0.000", "1.62 | 3.02 | (0.768) | 0.142", "2.27 | 4.23 | – | 0.601", "2.93 | 5.48 | – | 1.397", "3.64 | 6.80 | – | 2.592"]}, "host_crystal": {"primitive_cell_Å": ["3.1071 0.0000 0.0000", "-1.5536 2.6908 0.0000", "0.0000 0.0000 4.9789"], "supercell_matrix": [[-4, 0, 0], [1, -2, 2], [2, 5, 0]], "nearest_image_Å": 12.4, "means_over_directions_in_r²SCAN": {"optical_permittivity": 4.24, "static_permittivity": 8.23, "mean_longitudinal_optical_phonon_meV": 113}, "masses_of_one_band_and_valley_in_HSE06": {"electron": {"density_of_states": 0.3, "harmonic_mean": 0.3}, "hole": {"density_of_states": 1.6, "harmonic_mean": 0.64}}}, "run_times": ["HSE06 relaxation and search for lower electronic states in our DFT code, 3 runs (160 atoms): 21 to 73 s each on one H100.", "HSE06 in our DFT code: both charges' relaxations, the points of both curves, and the searches for lower electronic states (160 atoms): 152 s on one H100.", "HSE06 relaxation of the perfect supercell, and band edges in the primitive cell, in our DFT code (160 atoms): 16 s on one H200.", "HSE06 electron–phonon couplings with the band edges in our DFT code (160 atoms): 113 s on one H100.", "DD-r²SCAN in our DFT code: both charges' relaxations, the points of both curves, and the searches for lower electronic states (160 atoms): 211 s on one H100.", "DD-r²SCAN relaxation of the perfect supercell, and band edges in the primitive cell, in our DFT code (160 atoms): 17 s on one H200.", "HISS in our DFT code: both charges' relaxations, the points of both curves, and the searches for lower electronic states (160 atoms): 201 s on one H100.", "HISS relaxation of the perfect supercell, and band edges in the primitive cell, in our DFT code (160 atoms): 34 s on one H200.", "r²SCAN in our DFT code: both charges' relaxations, the points of both curves, and the searches for lower electronic states (160 atoms): 693 s on 32 vCPUs (Intel Xeon).", "r²SCAN relaxation of the perfect supercell, and band edges in the primitive cell, in our DFT code (160 atoms): 12 s on one H200."]}